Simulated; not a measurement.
{"formula": "VGaAl2", "space_group": "I-4m2", "property": "Bader charges", "method": {"name": "r²SCAN, with Bader's analysis of the density", "program": "our DFT code", "known_error": "In our tests on over 100 crystals, our DFT code's and VASP's mean charges of an element differed by 0.01 e in the median, and by about 0.3 e at most, in perchlorates, where our DFT code's match a calculation with all the electrons."}, "notes": ["Sites are numbered by element in the order of the structure's list, and are given only where an element's atoms differ by 0.05 e or more.", "A Bader charge is not an oxidation state: in a salt it's usually smaller, and in an alloy it also counts how the atoms share the space.", "Our own script averages the atoms' charges, and gives any maximum of the density on a bond between two like atoms of a non-metal or metalloid to those atoms.", "Electrons between the atoms, as in an electride, count as an atom's unless the density has a maximum there."], "caution": "The crystal's structure or ground state is in some doubt; see the notes after the results.", "values": {"mean_charges_e": {"V": 0.24, "Ga": -1.35, "Al": 0.55}, "charges_of_unlike_sites_e": {"Al1": 0.39, "Al2": 0.71}, "mean_basin_volumes_Å3": {"V": 13.5, "Ga": 19.7, "Al": 11.9}}, "structure": {"cell": {"a": 3.716, "c": 8.269}, "sites": [["V", "2a", 0, 0, 0], ["Ga", "2c", 0, 0.5, 0.25], ["Al", "2b", 0, 0, 0.5], ["Al", "2d", 0, 0.5, 0.75]], "relaxed_in": "r²SCAN", "starting_structure": "a calculated one from the Alexandria database"}, "ground_state": {"method": "r²SCAN", "program": "our DFT code", "energy_above_hull_meV_per_atom": 10, "magnetic_order": "none"}, "notes_on_the_results": {"notes": ["The remaining notes are on the crystal's structure and ground state.", "Another structure of this formula, one from our own calculations in space group I4/mmm, lies 8 meV per atom below the crystal.", "The ground state's bands, in r²SCAN, touch or overlap only slightly, and that functional can close a real gap."]}, "run_times": {"this_property": ["Our DFT code, r²SCAN single point with Bader charges (4 atoms, 3,888 k-points): 23 s on 4 vCPUs (AMD EPYC)."]}}